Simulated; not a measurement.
{"formula": "LiBaPuBr6", "space_group": "P-31c", "property": "electric field gradients and quadrupole couplings", "method": {"name": "r²SCAN+U (U = 1 eV on Pu)", "program": "dft", "known_error": "In our tests on 74 crystals, none a known magnet or with a U, 83 quadrupole couplings lay typically 10% from the measured ones, but small ones can be far off, and in four salts with nearly degenerate d orbitals Fe's Mössbauer splittings were mostly 1.6 to 3 times too large."}, "notes": ["The gradients are for atoms at rest. Vzz is the tensor's principal value of largest size. A coupling is the size of eQVzz/h, for the isotope's tabulated quadrupole moment Q (Stone, IAEA, INDC(NDS)-0833, 2021).", "Spin–orbit coupling is left out, which can move the gradients at and beside Pu. In our tests it moved some heavy elements' by next to nothing, and Bi's in Bi₂Se₃ by over half.", "The remaining notes are on the crystal's structure and ground state.", "With spin–orbit coupling a gap in r²SCAN+U is usually too narrow, so it needn't be nearer the real one than the gap without.", "r²SCAN+U can choose the wrong magnetic order, or give one to a crystal that really has none."], "caution": "Some of these results are doubtful; see the notes after them.", "structure": {"cell": {"a": 7.278, "c": 13.966}, "sites": [["Li", "2c", "1/3", "2/3", 0.25], ["Ba", "2b", 0, 0, 0], ["Pu", "2d", "2/3", "1/3", 0.25], ["Br", "12i", 0.0117, 0.3678, 0.1347]], "relaxed_in": "r²SCAN+U (U = 1 eV on Pu)", "starting_structure": "a calculated one from the Alexandria database"}, "values": {"sites": {"Li": {"Vzz_1e21_V_per_m2": -0.01, "asymmetry": 0.12, "isotope": "7Li", "quadrupole_coupling_size_MHz": 0.0093, "highest_NQR_line_MHz": 0.0047}, "Ba": {"Vzz_1e21_V_per_m2": -1.18, "asymmetry": 0.2, "isotope": "137Ba", "quadrupole_coupling_size_MHz": 6.75, "highest_NQR_line_MHz": 3.39}, "Pu": {"Vzz_1e21_V_per_m2": null}, "Br": {"Vzz_1e21_V_per_m2": 8.39, "asymmetry": 0.97, "isotope": "79Br", "quadrupole_coupling_size_MHz": 62.6, "highest_NQR_line_MHz": 35.9}}}, "ground_state": {"method": "r²SCAN+U", "program": "dft", "energy_above_hull_meV_per_atom": 33, "magnetic_order": "ferromagnetic", "kind_of_order_is_decided_in_this_method": false}, "notes_on_the_results": {"notes": ["In 10²¹ V/m², Vzz comes out as +7.4 (asymmetry 0.07) at Pu. That isn't given as a value, since the f shell may be partly filled, and this calculation can't be relied on for which of its orbitals are filled.", "By Löwdin's projections, Br's p orbital along the axis of Vzz holds 1.75 electrons, and the two across it 1.85 each on average. These counts move charge from anions to cations, so they compare only between sites with like neighbours, and to about 0.03 electron. In our tests an imbalance of under 0.2 electron followed the gradient poorly.", "The gradients are those of the magnetic state, whose order, uneven filling of the orbitals or slight distortion can give a site a gradient or an asymmetry that the structure's symmetry forbids. Where it makes a site's atoms differ, the largest is given. Vzz runs from ±7.16 to 8.39 at Br. An NQR line leaves out the hyperfine field of that order, which would split it.", "Where the asymmetry is near 1, Vzz's sign and axis say little.", "The remaining notes are on the crystal's structure and ground state.", "The ground state's moments on plutonium are the spins alone, without the orbital moments that spin–orbit coupling brings. The real moments on plutonium, and their order, may be quite different, or they may vanish.", "The magnetic order is undecided, since the lowest states are too close to rank with confidence. The spins lie 7.3 Å or more apart and hardly couple, so they would be paramagnetic at all but the lowest temperatures.", "An order of the f orbitals strains the crystal by up to 0.4% and shifts atoms by up to 0.01 Å, which is averaged out in the structure that is given.", "The electrons with a U may settle in several states, and this is the lowest that a search found in this cell."]}, "run_times": {"this_property": ["r²SCAN+U single point with electric field gradients (18 atoms, 60 k-points, spin-polarised): 56 s on 16 vCPUs (Intel Xeon).", "r²SCAN+U single point (18 atoms, 60 k-points, spin-polarised): 89 s on 16 vCPUs (Intel Xeon).", "Together these used 39 vCPU-minutes."]}}